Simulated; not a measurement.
{"formula": "SbH", "space_group": "C2/m", "property": "refractive index and optical absorption", "method": {"name": "r²SCAN with spin–orbit coupling, by independent particles, with the shift that would give HSE06's gap without the coupling, and without excitons, local fields or phonons", "program": "dft", "known_error": "In our tests it missed 15 measured gaps of compounds of Tl, Pb or Bi by 0.4 eV on average, mostly too low, and eight refractive indices were 4% too high."}, "notes": ["Each transition is smeared by 0.1 eV, which limits how well an onset is placed.", "Local fields would lower the index and the absorption most for light polarised perpendicular to its layers. In our tests on four layered semiconductors, that index less the one within the layers was 0.2 to 0.6 too high, so a large birefringence may be half the real one, and a small one many times too small or of the wrong sign.", "The onsets share the error of HSE06's gap. In our tests on 150 semiconductors to which it gave 1 to 4 eV, HSE06 missed the measured gap by 0.3 eV on average, and was up to about 1 eV too narrow in ionic ones.", "The remaining notes are on the crystal's structure and ground state.", "The gap in r²SCAN+rVV10 is typically 20 to 30% too narrow, by our tests.", "With spin–orbit coupling a gap in r²SCAN+rVV10 is usually too narrow, so it needn't be nearer the real one than the gap without."], "caution": "Some of these results are doubtful; see the notes after them.", "values": {"refractive_index_at_long_wavelengths": 2.8, "electronic_permittivity": 7.84, "refractive_index_at_589_nm": 3.58, "refractive_index_at_589_nm_by_polarisation": {"perpendicular to the ab plane": 2.42, "along b": 4.02, "along a": 4.05}, "birefringence_at_long_wavelengths": 0.805, "birefringence_at_589_nm": 1.623, "abbe_number": null, "onset_of_direct_absorption_at_1_per_μm_eV": 2.02, "onset_above_band_gap_eV": 0.54, "onset_of_direct_absorption_at_10_per_μm_eV": 2.31, "direct_absorption_at_589_nm_per_μm": 1.6, "efficiency_of_an_ideal_solar_cell_0.5_μm_thick_by_direct_absorption_percent": 14.4}, "structure": {"cell": {"a": 7.058, "b": 4.076, "c": 7.769, "beta": 106.09}, "sites": [["Sb", "4i", 0.1999, 0, 0.1085], ["H", "4i", 0.0359, 0, 0.4726]], "relaxed_in": "r²SCAN+rVV10", "starting_structure": "a calculated one from the Alexandria database"}, "ground_state": {"method": "r²SCAN+rVV10", "program": "dft", "energy_above_hull_meV_per_atom": 72, "magnetic_order": "none"}, "notes_on_the_results": {"notes": ["Every transition is moved up by 0.25 eV, which without the coupling would make the least direct gap 2.36 eV, as in HSE06. The coupling narrows r²SCAN's least direct gap by 0.34 eV, to 1.77 eV, which the shift makes 2.02 eV. It narrows r²SCAN's band gap by 0.27 eV, and the same change turns the 1.75 eV in HSE06 into 1.48 eV.", "Some polarisation reaches 1 per μm at 2.02 eV, and at 2.38 eV all of them do, a spread of 0.36 eV. The first polarisation lies along a and the last perpendicular to the ab plane, 89° apart.", "Up to 9 eV, the mean ε₂, smoothed by 0.1 eV, has peaks of 15 at 3.6 eV and 9.1 at 5.7 eV.", "Light of 589 nm lies above the direct gap, so the index there is the real part of a complex one, which we haven't tested and which can change fast with the wavelength. The mean index rises by 0.6445 from 656 to 486 nm, for an Abbe number of 4.0, which doesn't count, since the crystal absorbs at or near those wavelengths.", "Sunlight (AM1.5G) offers 29.8 mA/cm² above the band gap of 1.48 eV, of which a film 500 nm thick on a mirror, with no reflection at its front, absorbs 13.5 by direct transitions. With only the radiative loss of a perfect absorber with that gap, a film's efficiency would be 14.4%. With so indirect a gap a real film also absorbs with a phonon's help, as silicon does, and could be far more efficient.", "Without the coupling, by the same functional and shift, absorption would reach 1 per μm at 2.36 eV, which is 0.61 eV above its band gap of 1.75 eV; the spread between polarisations would be 0.09 eV; the index at 589 nm would be 3.38; a film's efficiency would be 10.6%."]}, "run_times": {"this_property": ["r²SCAN single point, 2 runs (4 atoms): 5 s (100 k-points) and 10 s (405 k-points) on 4 vCPUs (Intel Xeon).", "r²SCAN single point with band energies, 3 runs (4 atoms, 100 k-points): from 6 s (bands at 32 k-points) to 8 s (bands at 162 k-points) on 4 vCPUs (Intel Xeon), summing to 20 s.", "HSE06 single point with band energies (4 atoms, 144 k-points, bands at 8 k-points): 5 s on 16 vCPUs (AMD EPYC).", "r²SCAN+SOC single point with band energies (4 atoms, 100 k-points, with a search for the band edges over many further k-points): 9 s on 16 vCPUs (Intel Xeon).", "r²SCAN+SOC single point with independent-particle optics (4 atoms, 144 k-points, 9,216-point k-mesh for the optics, 72 bands): 3.7 min on 16 vCPUs (Intel Xeon).", "r²SCAN single point with independent-particle optics (4 atoms, 144 k-points, 9,216-point k-mesh for the optics, 36 bands): 30 s on 16 vCPUs (Intel Xeon).", "r²SCAN single point with independent-particle optics (4 atoms, 192 k-points, 48-point k-mesh for the optics, 36 bands, k·p interpolation between the k-points): 28 s on 4 vCPUs (Intel Xeon).", "Together these used 75 vCPU-minutes."]}}